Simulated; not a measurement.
{"formula": "La3Mg2Sb3O14", "space_group": "R-3m", "property": "band gap under pressure", "method": {"name": "r²SCAN, from cells of slightly less and more volume with the shape and atoms relaxed, at 0 K", "program": "dft", "known_error": "In our tests of r²SCAN on nine mostly stiff crystals without moments, the gap's dE/d ln V was on average 1.0 eV from the measured one and its dE/dP 7 meV per GPa, though a soft crystal's error per GPa can be many times that."}, "notes": ["The slopes leave out spin–orbit coupling, which can change them.", "The remaining notes are on the crystal's structure and ground state.", "The gap in r²SCAN is typically 20 to 30% too narrow, by our tests."], "caution": "The crystal's structure or ground state is in some doubt; see the notes after the results.", "values": {"gap_slope_with_pressure_meV_per_GPa": 44.4, "gap_slope_with_log_volume_eV": -7.1, "least_direct_gap_slope_with_log_volume_eV": -7.04, "hydrostatic_bulk_modulus_GPa": 160}, "structure": {"cell": {"a": 7.497, "c": 17.744}, "sites": [["La", "9d", 0.5, 0, 0.5], ["Mg", "3a", 0, 0, 0], ["Mg", "3b", 0, 0, 0.5], ["Sb", "9e", 0.5, 0, 0], ["O", "6c", 0, 0, 0.111], ["O", "18h", 0.1327, 0.8673, 0.687], ["O", "18h", 0.1422, 0.8578, 0.4413]], "relaxed_in": "r²SCAN", "starting_structure": "a calculated one from the Open Quantum Materials Database"}, "ground_state": {"method": "r²SCAN", "program": "dft", "energy_above_hull_meV_per_atom": 7, "band_gap_eV": 3.66, "band_gap_with_spin_orbit_eV": 3.6, "magnetic_order": "none"}, "notes_on_the_results": {"notes": ["With 2% less and more volume (steps of 0.02 in ln V), and the shape and atoms relaxed, the pressure changes by +3.34 and −3.06 GPa, which is a bulk modulus of 160 GPa. Each 1% of volume changes a by 0.36% and c by 0.28%.", "The r²SCAN gap changes by +139 meV when squeezed and by −145 meV when stretched, so dE/d ln V is −7.10 eV and dE/dP is 44.4 meV per GPa.", "The least direct gap changes by +139 meV when squeezed and by −142 meV when stretched, so its dE/d ln V is −7.04 eV and its dE/dP is 43.9 meV per GPa.", "The remaining notes are on the crystal's structure and ground state.", "The crystal lies 7 meV per atom above another structure of this formula, one from our own calculations in space group Cm."]}, "run_times": {"this_property": ["r²SCAN relaxation in a fixed cell, 5 runs (22 atoms, 5×5×5 k-mesh): from 11 s (2 steps) to 17 s (4 steps) on 16 vCPUs (AMD EPYC), summing to 69 s.", "r²SCAN single point with band energies, 3 runs (22 atoms): from 15 s to 20 s (both of those: 50 k-points, bands at 13 k-points) on 4 vCPUs (AMD EPYC), summing to 53 s.", "Together these used 22 vCPU-minutes."]}}